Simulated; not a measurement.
{"formula": "CsCoOsP2", "space_group": "I-4m2", "property": "relaxed structure and formation energy", "method": {"name": "r²SCAN", "program": "our DFT code", "known_error": "On compounds other than oxides and halides in our tests, it missed measured formation enthalpies by 0.06 eV per atom and volumes by 1.6% on average. Its competing phases and elements may have used any of our builds. Put on one zero, their energies agreed within 0.13 meV per atom in nine of ten, but about one magnetic run in fifty ended in another state."}, "notes": ["A learned potential took the relaxation's first steps, and DFT finished it. No distortion of lower symmetry was looked for, except any that an order of spins or orbitals brings, so the crystal may be unstable against one.", "The values with spin–orbit coupling rest on a further run, with no atom moved. All the others leave it out. In our tests on six compounds, our DFT code and VASP differed by 0.01 eV per atom on average in the coupling's effect on the formation energy.", "The hull is built from a list of measured and predicted phases of these elements, in the same method. Most of those were relaxed by a learned potential and then loosely by DFT, which in a few left the potential's cell as it was.", "In our tests the cohesive energies of 22 transition metals missed by 0.4 eV per atom on average, and a compound carries its elements' errors in proportion.", "The states at the Fermi level are averaged over about 0.1 eV.", "Our list of phases has no other structure of this formula, so none was compared.", "r²SCAN puts the magnetic metals Cr, Fe and Co too low in energy beside many of their compounds, so one that has been made can seem unstable, most of all where that element is among its competing phases. In our tests, the formation energies of CoSb, Co₂P, Zr₂Co, HfCo₂, FeGe, FeSi and Cr₃Si lay about 0.1 to 0.2 eV per atom above measured ones, but those of Pt's alloys with Cr or Fe (CrPt₃, FePt, FePt₃ and Fe₃Pt) lay about as far below."], "values": {"formation_energy_eV_per_atom": -0.575, "energy_above_hull_meV_per_atom": 0, "cohesive_energy_eV_per_atom": 4.64, "band_gap_eV": 0.0, "states_at_fermi_level_per_eV_per_atom": 0.3, "unenhanced_sommerfeld_coefficient_mJ_per_K2_per_mol_of_atoms": 0.71, "density_g_per_cm3": 6.87, "volume_Å3_per_atom": 21.46, "magnetic_order": "none", "formation_energy_with_spin_orbit_eV_per_atom": -0.565, "band_gap_with_spin_orbit_eV": 0.0, "states_at_fermi_level_with_spin_orbit_per_eV_per_atom": 0.32, "dimensions_of_bonding": 3, "is_polar": false, "nearest_neighbours_Å": {"Co–P": 2.27, "Os–P": 2.27, "Cs–P": 3.64}, "neighbours": {"Cs": "8 P at 3.64 Å [distorted CsP₈ cube]", "Co": "4 P at 2.27 Å and 4 Os at 2.71 Å [CoP₄ tetrahedron, angles 107 to 115°]", "Os": "4 P at 2.27 Å and 4 Co at 2.71 Å [OsP₄ tetrahedron, angles 107 to 115°]", "P": "2 Co at 2.27 Å, 2 Os at 2.27 Å and 4 Cs at 3.64 Å"}, "shortest_distances_of_other_pairs_Å": {"Cs–Cs": 3.83, "Co–Co": 3.83, "Os–Os": 3.83}, "lowest_mixture_of_other_formulas": [{"formula": "CsCo2P2", "space_group": "I4/mmm", "share_of_atoms": 0.5, "formation_energy_eV_per_atom": -0.573, "structure_is_by_analogy": true}, {"formula": "CsOs2P2", "space_group": "I4/mmm", "share_of_atoms": 0.5, "formation_energy_eV_per_atom": -0.47, "structure_is_by_analogy": true}], "energy_above_that_mixture_meV_per_atom": -54}, "structure": {"cell": {"a": 3.83, "c": 14.629}, "sites": [["Cs", "2a", 0, 0, 0], ["Co", "2c", 0, 0.5, 0.25], ["Os", "2d", 0, 0.5, 0.75], ["P", "4e", 0, 0, 0.3334]], "relaxed_in": "r²SCAN", "before_relaxation": {"source": "a calculated one from the Open Quantum Materials Database", "space_group": "I-4m2", "cell": {"a": 3.851, "c": 14.559}, "sites": [["Cs", "2a", 0, 0, 0], ["Co", "2c", 0, 0.5, 0.25], ["Os", "2d", 0, 0.5, 0.75], ["P", "4e", 0, 0, 0.3347]]}}, "notes_on_the_results": {"notes": ["Through its 4 P, Co shares edges with 4 Os, and corners with 4 Co (Co–P–Co 115°). Through its 4 P, Os shares edges with 4 Co, and corners with 4 Os (Os–P–Os 115°). That count leaves out Cs.", "The formation energy is relative to bcc Cs, ferromagnetic fcc Co (lower in r²SCAN than its usual form), hcp Os and black P (measured enthalpies usually start from red P or else from white P, which lies higher).", "The relaxed crystal is itself among the listed phases, one from OQMD.", "No lower state came from starting with parallel or opposed spins."]}, "run_times": {"relaxation_and_ground_state": ["The learned potential PET-OMat, first guess at the structure, which DFT may not use (5 atoms): 8 s on 4 vCPUs (AMD EPYC).", "Our DFT code, r²SCAN single point, 10 runs: from 7 s (5 atoms, 400 k-points, light settings) to 30 s (10 atoms, 200 k-points, spin-polarised, light settings) on 4 vCPUs (Intel Xeon), summing to 2.4 min.", "Our DFT code, r²SCAN single point (10 atoms, 288 k-points, spin-polarised, light settings): 9 s on 16 vCPUs (AMD EPYC).", "Our DFT code, r²SCAN relaxation (5 atoms, 400 k-points, 5 steps): 15 s on 4 vCPUs (Intel Xeon).", "Our DFT code, r²SCAN single point with band energies (5 atoms, 400 k-points, bands at 184 k-points): 29 s on 4 vCPUs (Intel Xeon).", "Our DFT code, r²SCAN single point with density of states (5 atoms, 243 k-points, 1,944-point k-mesh for the density of states): 10 s on 4 vCPUs (Intel Xeon).", "Our DFT code, r²SCAN+SOC single point with density of states (5 atoms, 243 k-points, 1,944-point k-mesh for the density of states): 16 s on 16 vCPUs (Intel Xeon).", "Together these used 21 vCPU-minutes."]}}